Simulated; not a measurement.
{"formula": "Y3Sc2Cu3", "space_group": "Immm", "property": "phonon-limited electrical resistivity", "method": {"name": "Harmonic phonons and their coupling to the electrons by linear response in r²SCAN, without spin–orbit coupling, and then the Boltzmann equation, whose result our own script scales to the converged plasma energy", "program": "dft", "known_error": "In our tests it gave 0.35 to 1.6 times the measured resistivities of 37 compounds, and typically 0.85 times."}, "notes": ["Y and Sc are ordered here on sites with like surroundings, over which a real sample may mix them at random. The resistivity is the ordered model's. Scattering by disorder is left out, and can far outweigh the phonons', so the disordered alloy's may be many times higher.", "The mesh of phonons stands for a supercell 15 Å wide. The electrons' smearing of 0.4 eV, with which the phonons were calculated, can hide a weak charge-density wave. For the sums over the Fermi surface, the phonons and their coupling were interpolated onto a much denser mesh.", "The resistivity that is given without an axis is the inverse of the conductivity's mean over directions, the mean free path is a mean too, and the plasma energy a root mean square.", "Spin fluctuations are left out, and if they are strong here they would add to the resistivity.", "In our tests on 20 superconductors, λ in r²SCAN was typically 1.5 times the value inferred from experiment."], "caution": "Some of these results are doubtful; see the notes after them.", "structure": {"cell": {"a": 3.443, "b": 4.966, "c": 20.371}, "sites": [["Y", "2a", 0, 0, 0], ["Y", "4j", 0.5, 0, 0.3807], ["Sc", "4i", 0, 0, 0.228], ["Cu", "2c", 0.5, 0.5, 0], ["Cu", "4j", 0.5, 0, 0.1223]], "relaxed_in": "r²SCAN", "starting_structure": "a calculated one from the Alexandria database"}, "values": {"resistivity_300K_microohm_cm": 53, "resistivity_by_axis_300K_microohm_cm": {"a": 45, "b": 46, "c": 81}, "resistivity_rise_300K_percent_per_K": 0.35, "resistivity_77K_microohm_cm": 9.6, "resistivity_of_8nm_wire_along_best_of_three_axes_300K_microohm_cm": 56, "current_weighted_mean_free_path_300K_nm": 3.2, "drude_lifetime_300K_fs": 7.8, "electronic_thermal_conductivity_by_wiedemann_franz_300K_W_per_m_K": 14, "plasma_energy_eV": 3.4, "plasma_energy_by_axis_eV": {"a": 3.9, "b": 3.6, "c": 2.7}, "root_mean_square_fermi_speed_1e6_m_per_s": 0.34, "states_of_both_spins_at_fermi_level_per_eV_per_atom": 0.85, "electron_phonon_coupling_lambda": 0.51, "transport_electron_phonon_coupling": 0.54, "phonon_energy_below_which_half_of_the_transport_coupling_lies_meV": 13, "phonon_energy_below_which_half_of_the_resistivity_at_77K_lies_meV": 10}, "ground_state": {"method": "r²SCAN", "program": "dft", "energy_above_hull_meV_per_atom": 45, "magnetic_order": "none"}, "notes_on_the_results": {"notes": ["In μΩ cm, the resistivity is 1207 times the transport coupling, λ_tr, over the square of the plasma energy in eV, times 0.97 for how fully 300 K excites the phonons, and times 0.99 for the rest: the current favours the states that scatter least, and the bands change within kT of the Fermi level. The rise with temperature and the value at 77 K are by Ziman's formula, which at 77 K lay 10 to 80% above the full Boltzmann equation in our tests.", "The wire is a square one along a, the best of three directions at right angles, whose walls scatter every electron diffusely. Wires in other directions may differ: in our two tests on cubic metals, they gave up to 7% more in NiAl, and about twice as much in ReO₃.", "The mean free path isn't scaled to the converged plasma energy, and its convergence with the mesh for the Fermi surface wasn't checked. With an eighth of the points on the mesh for the Fermi surface, the resistivity comes out 1% lower, and the wire's differs by 2%. The full mesh's density of states is within 3% of the converged one. The phonons' own mesh wasn't refined. The phonons were calculated directly at none of the wavevectors that would double the primitive cell, so an instability there could be missed."]}, "run_times": {"this_property": ["r²SCAN single point, 2 runs (8 atoms): 13 s (64 k-points) and 36 s (512 k-points) on 4 vCPUs (Intel Xeon).", "r²SCAN relaxation (8 atoms, 288 k-points, 2 steps): 15 s on 16 vCPUs (Intel Xeon).", "r²SCAN DFPT electron–phonon coupling with its ground state, Boltzmann resistivity and Eliashberg equations (8 atoms, 120 k-points, 15-point q-mesh, 3,240-point fine k- and q-mesh): 23 min on 60 vCPUs (Intel Xeon).", "Together these used 23 vCPU-hours."]}}